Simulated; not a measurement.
{"formula": "NaIn(IO3)4", "space_group": "P2_1/c", "property": "orbital make-up of the electronic states", "method": {"name": "r²SCAN+rVV10, with Löwdin's projections of the states", "program": "our DFT code", "known_error": "In our tests on 61 crystals, our DFT code and VASP agreed within 0.05 eV on a centre and 1 point on a share nine times in ten, but another choice of orbitals often changes a share by 10 to 60% of itself, and typically moves a centre by 0.1 eV, or by 0.3 for an early metal's d and 0.7 for a metal's p."}, "notes": ["Our DFT code projects the states on free atoms' orbitals, made orthogonal by Löwdin's method, and our own script averages over energy, so counts and shares are approximate.", "A shell's centre is the mean energy of the middle 80% of its filled states, over all its element's atoms, and its marks are the means around their 10% and 90% points. Its count includes its share of the bonds, so a formally empty shell has one too.", "What a shell has below the lowest energy that is counted, as in the 2s bands of N, O and F, is left out, so its count can be short.", "Energies are from the valence-band top, and states are counted down to −12 eV, or −17 for In 5s. A shell may have gaps between its marks, so its centre is a mean and needn't be a level. Weight in a distant band can pull a mark far out, and the centre too.", "The shares of the highest filled and the lowest empty state are means over any states that are degenerate with them. Those within 0.3 eV can differ, since a flatter band nearby can outweigh that state.", "The rest of the states lies in shells that aren't named, such as most elements' outer s, or in no orbital, as between the atoms. Most metals' empty p shells aren't projected on, so their neighbours' counts and shares take in part of that weight.", "These states are calculated without spin–orbit coupling, which would split I 5p and In 5p.", "The remaining notes are on the crystal's structure and ground state.", "The gap in r²SCAN+rVV10 is typically 20 to 30% too narrow, by our tests."], "structure": {"cell": {"a": 7.222, "b": 4.897, "c": 15.388, "beta": 101.09}, "sites": [["Na", "2a", 0, 0, 0], ["In", "2b", 0.5, 0, 0], ["I", "4e", 0.1672, 0.0753, 0.3371], ["I", "4e", 0.3169, 0.5125, 0.1413], ["O", "4e", 0.0469, 0.7336, 0.7066], ["O", "4e", 0.1026, 0.1615, 0.5953], ["O", "4e", 0.2448, 0.1799, 0.9277], ["O", "4e", 0.2978, 0.7436, 0.5481], ["O", "4e", 0.3279, 0.188, 0.2665], ["O", "4e", 0.496, 0.2118, 0.6078]], "relaxed_in": "r²SCAN+rVV10", "starting_structure": "a calculated one from the Materials Project"}, "values": {"filled_shells": {"In 5s": {"electrons_per_atom": 0.5, "centre_eV": -5.65, "lower_mark_eV": -9.2, "upper_mark_eV": -2.5}, "In 5p": {"electrons_per_atom": 0.8, "centre_eV": -4.05, "lower_mark_eV": -7.9, "upper_mark_eV": -1.5}, "I 5p": {"electrons_per_atom": 2.2, "centre_eV": -5.04, "lower_mark_eV": -7.2, "upper_mark_eV": -2.1}, "O 2p": {"electrons_per_atom": 4.9, "centre_eV": -2.27, "lower_mark_eV": -5.7, "upper_mark_eV": -0.6}}, "shares_within_0.3_eV_of_the_valence_band_top_percent": {"O 2p": 81, "I 5p": 7, "the rest": 12}, "shares_within_0.3_eV_of_the_conduction_band_bottom_percent": {"I 5p": 50, "O 2p": 23, "In 5s": 9, "In 5p": 1, "the rest": 17}, "shares_of_the_highest_filled_state_percent": {"O 2p": 76, "I 5p": 10, "the rest": 14}, "shares_of_the_lowest_empty_state_percent": {"I 5p": 49, "O 2p": 20, "In 5s": 14, "the rest": 17}}, "ground_state": {"method": "r²SCAN+rVV10", "program": "our DFT code", "energy_above_hull_meV_per_atom": 0, "magnetic_order": "none"}, "run_times": {"this_property": ["Our DFT code, r²SCAN+rVV10 single point with density of states (36 atoms, 60 k-points, 384-point k-mesh for the density of states): 1.7 min on 16 vCPUs (AMD EPYC)."]}}